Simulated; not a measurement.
{"property": "core-level binding energies and their shifts (XPS)", "surface": "bare monoclinic ZrO₂(-111)", "species": "TiI4 (titanium tetraiodide), after a reaction on the surface. It is split into I3Ti (bonded to the surface's O and Zr) and I (bonded to the surface's Zr). Within the adsorbate 1 I–Ti bond opened. Within the slab 1 Zr–O bond opened.", "structure_from": "r²SCAN+rVV10 in our DFT code relaxed it, after a search with a learned potential. That search was for the whole adsorbate and met this product on the way, so other products may lie lower, and the barrier to it wasn't calculated. In that functional it lies at -3.44 eV from the clean slab and the free adsorbate.", "series": ["Core levels of the products of the adsorption of compounds of Ti on bare monoclinic ZrO₂(-111), changing the ligands", "Core levels of the products of the adsorption of TiI4 on bare oxides, changing the oxide"], "slab": "The slab was cut from the bulk crystal, with 3 trilayers, of which the lowest is held. Its back is bare and relaxed. Here its cell has 72 O, 36 Zr, Ti and 4 I in all, on 1.33 nm², which makes 0.75 of the added species per nm².", "definition": "A binding energy is the energy that takes one electron out of that atom's core shell, with the other electrons relaxed and the nuclei held, as in the main line of an X-ray photoelectron spectrum (XPS). It counts from the clean face's vacuum level, with the substrate's own lines held where they are on the clean face, as spectra are aligned in practice. A measured spectrum counts from the sample's Fermi level, and so lies several eV lower, so it's the distances between the lines here, the substrate's included, that compare with one. A shift is this line less the other, so that a positive one is a higher binding energy. Its initial-state part is the change in the depth of the shell's Kohn–Sham level without a hole, and its final-state part is the rest, which is negative where the hole is better screened. Satellites, multiplets and vibrations are left out.", "method": "Plane-wave PAW DFT in VASP 6.6.1, in r²SCAN, HSE06 and PBEsol, all on that one structure, with a cutoff of 450 eV, real-space projectors, Gaussian smearing of 0.05 eV, the Γ point, and the Coulomb kernel cut off across the vacuum. The PAW files are O, Zr_sv, Ti_sv and I. Each energy is the difference of two self-consistent total energies, with and without the hole (ΔSCF). The hole is spherical and has no spin, and the rest of the core is frozen. The runs have no spin. The electron leaves the slab. Our own classical correction turns the thin slab, with a hole in every cell, into a thick solid with one hole. It treats the hole as a charge in a layered dielectric (after Komsa and Pasquarello, Phys. Rev. Lett. 110, 095505, 2013), whose permittivity is the slab's own answer to a field in r²SCAN. With a hole the bands' fillings are held, with few or no empty bands, so VASP's warnings of too few bands and of their order are expected. The energy is minimised until a step gains under 3 meV, or for at most 16 steps (twice, if those still gain over 30), in PBEsol from the ground state's orbitals, and then in each other functional from the last one's. That aims at the state which grows out of the ground state, though where the hole pulls an empty level down, electrons can drift into it. Charges are Bader's, from critic2, and count the hole's own. They're only a rough guide to a shift, since a hole makes its atom's basin swell, and the border between two atoms of one element moves easily. So a species' gain of Bader electrons overstates what the hole draws from the slab, most of all where its atom is bonded to the surface. A bond here is a distance within about 0.4 Å of the sum of two covalent radii.", "scale": "The calculation gives only differences, so each functional is made to match one measured line of each element, which no shift depends on: Ti 2p3/2 at 453.8 eV from the Fermi level in titanium (as given by the X-Ray Data Booklet), with HSE06 made to match r²SCAN on TiCl4 gas instead; I 3d5/2 at 627.56 eV in HI gas (as given by Beach, 1985); Zr 3d5/2 at 178.8 eV from the Fermi level in zirconium (as given by the X-Ray Data Booklet), with HSE06 made to match r²SCAN on ZrCl4 gas instead; O 1s at 539.9 eV in H2O gas (as given by Ozaki et al., 2016). ", "known_errors": "Our lab check was on OH, water and small molecules on oxides, half of them on TiO₂. r²SCAN missed 14 measured shifts between two lines of one element in one sample by 0.30 eV on average, or 11% of their mean size (HSE06 by 0.31 eV and PBEsol by 0.29 eV), and by 1.1 at most, and had the right sign in 14 of the 14 of 0.2 eV or more. It missed 4 distances between lines of unlike elements by 0.34 eV on average, or 0.16% (HSE06 by 0.26 eV and PBEsol by 0.53 eV), and by 0.5 at most. That met our own marks. It had no case like this one, with such a species on this sort of substrate, so these values' errors may be larger. A transition metal's own line in a compound is less sure: r²SCAN missed 6 measured shifts of Ti, Cr, Fe and Co between gases by 0.45 eV on average, or 18% (HSE06 by 0.30 eV). The scale of Ti and Zr is set in a metallic crystal, and carries over to other materials less well. On such scales r²SCAN's binding energies of gases were off from measurements by -0.1 to +0.1 eV for Sn, -1.2 to -0.3 eV for Ti, -1.1 to -0.3 eV for Cr, +0.3 to +0.4 eV for Fe and +0.2 to +0.9 eV for Co (at most 0.3%), and no other element was tested. A distance between such a line and another element's has that error too, and shifts between like compounds should be surer. On the molecules by which we chose the PAW files, r²SCAN's shifts differed on average from those of all-electron PySCF, whose whole core relaxes, by 0.09 eV for Ti (3%; 3 molecules; 0.10 eV in the final-state part alone), 0.05 eV for I (1%; 3 molecules; 0.32 eV in the final-state part alone), 0.05 eV for Zr (2%; 4 molecules; 0.05 eV in the final-state part alone) and 0.03 eV for O (2%; 8 molecules; 0.05 eV in the final-state part alone). In tests on a few insulators and semiconductors, a line moved by 0.03 eV on average and 0.16 at most with the holes twice as far apart, at the same coverage (21 holes, in PBEsol); by 0.03 eV on average and 0.10 at most with a thicker slab (9 holes, in PBEsol); by 0.01 eV on average and 0.08 at most with a finer k-mesh (15 holes, in PBEsol); by 0.03 eV on average and 0.13 at most with a cutoff of 600 eV and exact projectors (9 holes, in r²SCAN). Between our thin slabs of one compound, the distance of the substrate's own lines from each other varies by up to about 0.4 eV (0.7 in SrTiO₃). No shift of a surface species from a free molecule was checked against measurements, and such a one also has the error of the face's vacuum level. The lines are for this coverage, and include the field of the species in the other cells. In three PBEsol tests outside metals, a quarter of the coverage moved a line by 0.14 to 0.37 eV, or 14 to 27% of the species' change to the vacuum level. A line also depends on its structure: bonds 0.02 Å shorter moved one molecule's Hf 4f by 0.22 eV.", "substrate": {"about": "Its own lines are of a hole on one atom near the clean slab's middle, which is only 4 Å under its outermost atoms, moved by their initial-state shifts to the mean of that element's atoms there.", "binding_energy_eV": {"Zr 3d5/2": {"r²SCAN": 186.73, "HSE06": 186.76, "PBEsol": 186.43}, "O 1s": {"r²SCAN": 535.15, "HSE06": 535.18, "PBEsol": 535.34}}, "standard_deviation_of_those_atoms'_levels_in_r²SCAN_eV": {"Zr": 0.09, "O": 0.29}, "electronic_permittivity_in_the_slab's_middle_in_r²SCAN": 4.9, "change_of_the_vacuum_level_from_the_clean_face's_in_r²SCAN_eV": 0.87}, "lines": [{"line": "Ti 2p3/2", "atom": "Ti1", "which_is": "Ti in I3Ti, bonded to 3 I, and to 2 O of the surface", "atoms_like_it_with_itself": 1, "bond_lengths_ang": {"I": [2.64, 2.76, 2.94], "surface O": [1.76, 1.84]}, "height_over_the_clean_face's_outermost_heavy_atom_ang": 1.3, "doubt": "Its energy was slow to settle, probably as electrons drifted into a level that the hole pulls down. So every functional's value may include some or all of that transfer, and a measured line may be split, or lie higher. ", "binding_energy_eV": {"r²SCAN": 462.1, "HSE06": 462.21, "PBEsol": 461.78}, "shifts": [{"from": "free TiI4's Ti bonded to 4 I", "eV": {"r²SCAN": -1.04, "HSE06": -0.87, "PBEsol": -1.04}, "initial-state_part_in_r²SCAN_eV": -0.23, "final-state_part_in_r²SCAN_eV": -0.81}], "in_r²SCAN": {"bader_charge_without_and_with_the_hole_e": [1.96, 1.65], "species'_gain_of_bader_electrons_with_the_hole": 0.56, "correction_for_the_hole's_images_already_included_eV": 2.59}}, {"line": "I 3d5/2", "atom": "I2", "which_is": "I, bonded to 2 Zr of the surface", "atoms_like_it_with_itself": 1, "bond_lengths_ang": {"surface Zr": [2.97, 3.36]}, "height_over_the_clean_face's_outermost_heavy_atom_ang": 1.4, "binding_energy_eV": {"r²SCAN": 623.87, "HSE06": 623.92, "PBEsol": 623.98}, "shifts": [{"from": "free TiI4's I bonded to Ti", "eV": {"r²SCAN": -2.28, "HSE06": -2.28, "PBEsol": -2.2}, "initial-state_part_in_r²SCAN_eV": -1.35, "final-state_part_in_r²SCAN_eV": -0.93}], "in_r²SCAN": {"bader_charge_without_and_with_the_hole_e": [-0.6, 0.08], "species'_gain_of_bader_electrons_with_the_hole": 0.23, "correction_for_the_hole's_images_already_included_eV": 2.48}}, {"line": "I 3d5/2", "atom": "I3", "which_is": "I in I3Ti, bonded to Ti, and to 2 Zr of the surface", "atoms_like_it_with_itself": 1, "bond_lengths_ang": {"Ti": [2.94], "surface Zr": [3.19, 3.33]}, "height_over_the_clean_face's_outermost_heavy_atom_ang": 1.5, "binding_energy_eV": {"r²SCAN": 624.53, "HSE06": 624.62, "PBEsol": 624.6}, "shifts": [{"from": "free TiI4's I bonded to Ti", "eV": {"r²SCAN": -1.62, "HSE06": -1.58, "PBEsol": -1.57}, "initial-state_part_in_r²SCAN_eV": -0.55, "final-state_part_in_r²SCAN_eV": -1.07}], "in_r²SCAN": {"bader_charge_without_and_with_the_hole_e": [-0.58, 0.04], "species'_gain_of_bader_electrons_with_the_hole": 0.22, "correction_for_the_hole's_images_already_included_eV": 2.53}}, {"line": "I 3d5/2", "atom": "I4", "which_is": "I in I3Ti, bonded to Ti, and to Zr of the surface", "atoms_like_it_with_itself": 1, "bond_lengths_ang": {"Ti": [2.76], "surface Zr": [3.1]}, "height_over_the_clean_face's_outermost_heavy_atom_ang": 1.7, "binding_energy_eV": {"r²SCAN": 624.55, "HSE06": 624.65, "PBEsol": 624.6}, "shifts": [{"from": "free TiI4's I bonded to Ti", "eV": {"r²SCAN": -1.6, "HSE06": -1.56, "PBEsol": -1.57}, "initial-state_part_in_r²SCAN_eV": -0.6, "final-state_part_in_r²SCAN_eV": -1.0}], "in_r²SCAN": {"bader_charge_without_and_with_the_hole_e": [-0.53, 0.08], "species'_gain_of_bader_electrons_with_the_hole": 0.23, "correction_for_the_hole's_images_already_included_eV": 2.57}}, {"line": "I 3d5/2", "atom": "I5", "which_is": "I in I3Ti, bonded to Ti", "atoms_like_it_with_itself": 1, "bond_lengths_ang": {"Ti": [2.64]}, "height_over_the_clean_face's_outermost_heavy_atom_ang": 3.9, "binding_energy_eV": {"r²SCAN": 623.91, "HSE06": 624.0, "PBEsol": 624.0}, "shifts": [{"from": "free TiI4's I bonded to Ti", "eV": {"r²SCAN": -2.24, "HSE06": -2.2, "PBEsol": -2.17}, "initial-state_part_in_r²SCAN_eV": -1.26, "final-state_part_in_r²SCAN_eV": -0.98}], "in_r²SCAN": {"bader_charge_without_and_with_the_hole_e": [-0.51, 0.12], "species'_gain_of_bader_electrons_with_the_hole": 0.31, "correction_for_the_hole's_images_already_included_eV": 2.75}}, {"line": "Zr 3d5/2", "atom": "Zr6", "which_is": "surface Zr bonded to 6 O, and to I of the species", "atoms_like_it_with_itself": 4, "bond_lengths_ang": {"O": [2.02, 2.16, 2.16, 2.16, 2.17, 2.24], "species I": [3.19]}, "height_over_the_clean_face's_outermost_heavy_atom_ang": -1.4, "binding_energy_eV": {"r²SCAN": 186.77, "HSE06": 186.82, "PBEsol": 186.44}, "shifts": [{"from": "the substrate's own line", "eV": {"r²SCAN": 0.04, "HSE06": 0.06, "PBEsol": 0.02}, "initial-state_part_in_r²SCAN_eV": 0.15, "final-state_part_in_r²SCAN_eV": -0.11}], "in_r²SCAN": {"bader_charge_without_and_with_the_hole_e": [2.6, 2.6], "range_of_the_like_atoms'_initial-state_shifts_from_this_one_eV": [-0.18, 0.23], "correction_for_the_hole's_images_already_included_eV": 2.35}}, {"line": "O 1s", "atom": "O7", "which_is": "surface O bonded to 2 Zr, and to Ti of the species", "atoms_like_it_with_itself": 2, "bond_lengths_ang": {"Zr": [2.24, 2.31], "species Ti": [1.84]}, "height_over_the_clean_face's_outermost_heavy_atom_ang": 0.0, "binding_energy_eV": {"r²SCAN": 535.45, "HSE06": 535.52, "PBEsol": 535.59}, "shifts": [{"from": "the substrate's own line", "eV": {"r²SCAN": 0.3, "HSE06": 0.34, "PBEsol": 0.25}, "initial-state_part_in_r²SCAN_eV": 0.55, "final-state_part_in_r²SCAN_eV": -0.25}], "in_r²SCAN": {"bader_charge_without_and_with_the_hole_e": [-1.26, -0.81], "range_of_the_like_atoms'_initial-state_shifts_from_this_one_eV": [0.0, 0.31], "correction_for_the_hole's_images_already_included_eV": 2.49}}, {"line": "Zr 3d5/2", "atom": "Zr8", "which_is": "surface Zr bonded to 5 O, and to I of the species", "atoms_like_it_with_itself": 1, "bond_lengths_ang": {"O": [1.92, 1.99, 2.15, 2.16, 2.32], "species I": [3.33]}, "height_over_the_clean_face's_outermost_heavy_atom_ang": -0.8, "binding_energy_eV": {"r²SCAN": 186.58, "HSE06": 186.62, "PBEsol": 186.26}, "shifts": [{"from": "the substrate's own line", "eV": {"r²SCAN": -0.15, "HSE06": -0.14, "PBEsol": -0.16}, "initial-state_part_in_r²SCAN_eV": -0.22, "final-state_part_in_r²SCAN_eV": 0.07}], "in_r²SCAN": {"bader_charge_without_and_with_the_hole_e": [2.58, 2.61], "correction_for_the_hole's_images_already_included_eV": 2.36}}], "agreement_of_the_functionals": {"shifts_whose_sign_they_agree_on": 7, "shifts_whose_sign_they_disagree_on": 0, "other_shifts_within_0.1_eV_of_zero_in_one_or_more": 1, "their_mean_span": "0.07 eV, or 6% of the shifts' mean size"}, "clean_face's_top_atoms'_binding_energies_in_r²SCAN_eV": ["O bonded to 2 Zr, 0.0 Å deep: 534.21", "Zr bonded to 6 O, 1.4 Å deep: 186.75", "O bonded to 3 Zr, 0.4 Å deep: 534.88", "Zr bonded to 7 O, 1.4 Å deep: 186.50", "O bonded to 4 Zr, 2.1 Å deep: 535.05", "O bonded to 3 Zr, 0.9 Å deep: 534.73", "O bonded to 3 Zr, 2.5 Å deep: 534.99"], "structure": {"about": "In Å, with z along the outward normal. The atoms with lines are numbered, and the rest of the species and the slab's nearest atoms follow.", "cell_ang": [[11.97, 0.0, 0.0], [-4.981, 11.115, 0.0], [0.0, 0.0, 23.0]], "atoms": ["Ti1 0.00 0.00 0.00", "I2 -5.54 0.60 0.06", "I3 0.41 -2.91 0.15", "I4 0.22 2.72 0.37", "I5 -0.60 -0.23 2.56", "Zr6 -0.30 -4.19 -2.68", "O7 1.27 -0.26 -1.31", "Zr8 2.85 -2.94 -2.11", "O -1.36 0.00 -1.12", "O 4.40 -3.72 -1.29", "O 3.70 -3.59 -3.78", "O -2.18 -4.73 -2.17", "O 3.86 -1.04 -2.18", "O -0.72 -4.26 -4.80", "O 0.05 -6.23 -3.27", "O 1.68 -4.75 -2.04", "O -1.50 -2.38 -2.70", "O 0.97 -2.48 -3.37", "Zr 2.81 0.79 -2.55", "Zr -0.28 -0.77 -2.94", "O 0.72 1.16 -3.33", "Zr -6.06 -0.55 -2.63", "Zr 0.32 3.15 -2.70", "O -3.97 -1.04 -2.08", "Zr 5.45 -4.54 -2.80", "O 2.34 2.77 -2.06", "O -4.04 2.88 -1.84", "O -1.65 2.51 -2.42", "Zr -3.08 0.98 -2.20", "Zr 0.39 -6.16 -5.35", "Zr 0.58 -2.71 -5.63", "O 4.75 1.30 -2.84"]}, "run_times": ["the ground state of a slab in VASP, in PBEsol and then r²SCAN and then HSE06, with its answer to a field (113 atoms): 3,327 s on 16 vCPUs (AMD EPYC).", "a core hole of a slab in VASP, in PBEsol and then r²SCAN and then HSE06, 8 runs (113 atoms): 1,759 to 2,818 s each on 16 vCPUs (AMD EPYC, Intel Xeon)."]}